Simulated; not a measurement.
{"film": "amorphous In–Ga–Zn oxide (In:Ga:Zn = 2:1:1)", "defect": "one added F", "series": "Added F atoms in amorphous In–Ga–Zn oxide (In:Ga:Zn = 2:1:1), from site to site", "method": "Plane-wave PAW DFT in our DFT code, at the one k-point (¼, ¼, ¼) and at the film's own fixed lattice. r²SCAN found the structures, with the middle of a smooth cutoff at 330 eV in the searches and then at 540 eV. HSE06, DD-PBE0 and HISS are single points at those structures, at 510 eV. DD-PBE0 has 1/ε∞ = 0.267 of exact exchange, by the film's calculated ε∞, and HISS is a double range-separated hybrid. An even number of electrons was relaxed without spin, and then tested for a lower magnetic state in r²SCAN, but not in the hybrids. \"HSE06, relaxed\" is no single point, but has each structure converged again in HSE06. At each charge DFT relaxed starting structures about the site. Where a first round of those gave a form of the wanted sort, with an even number of electrons, a learned potential proposed more. The lowest form of that sort was taken, which needn't be the lowest in the cell. Where hops were searched, it then settled, step by step, into any lower minimum that it reaches with its charge kept, either over less than 0.2 eV or, if that minimum is no hop away, by a way no higher than its lowest hop. The film wasn't annealed about it. Only the ion F⁻ was searched, between the film's atoms or in the place of an O that it pushes out. The first starts lay within about 3.5 Å of the chosen O, and were followed wherever they relaxed to. A formation energy has the Fermi level at the same method's conduction edge, counts F from ½F₂ at rest, and has Kumagai and Oba's correction for a charge's images. The edges are from a 2×2×2 mesh through Γ. Electrons that spread over more than a quarter of the atoms are the band's, and give no value. Atoms' charges and spins, lengths and harmonic wavenumbers are r²SCAN's, the last with all but the defect's own atoms held. A free energy adds the ideal gases, those atoms' modes and an O₂'s spin states, less the chosen O's three modes for each O of the film that those atoms include or replace, and no other change in the film's vibrations or edges. To see whether the glass itself had relaxed, each of r²SCAN's forms was undone and relaxed, which can miss a gain. A form one hop away wasn't, and may include one. It's the end of a hop that was recorded, and others may end lower. In, Ga and Zn count as bonded to O, F or N within 2.65, 2.35 and 2.5 Å, and to Cl within 0.35 more. Two anions are bonded within 2.1 Å, or 2.3 with Cl. A metal's count of O leaves out an added O₂. Its bond to O is broken or made if it passes that length by 0.15 Å on both sides. Coordinates are in Å from the middle of the defect's anions, or from the O that has most of a lone hole, as are a form's distances to the chosen site and to other forms. The film's change leaves out any atom that is added or taken out, with its bonds.", "film's_making": "The film is modelled by 8 cubic, periodic and stoichiometric cells of 171 atoms, with no surface and no hydrogen of their own. A learned potential cooled each from a melt, at 10 K/ps from 1,900 to 700 K, at no pressure. r²SCAN relaxed the cells to zero pressure, though a cube keeps a shear stress of about 1 GPa, and aged them: it put a vacancy (neutral, and +2) or a proton at each O, or a hydride beside each metal atom, relaxed, undid that and relaxed again, and kept any form that was over 0.04 eV lower with no O–O or metal–metal bond. A wider search can still find lower ones. A sputtered or ALD film isn't made so, and its structure may differ.", "known_errors": "At 30 sites of ten such defects in three compositions, r²SCAN's search was repeated with up to twice the starts and other random shakes. Of their 55 forms, 51 kept their energy within 0.05 eV. The other four differed by 0.3 to 0.5 eV (20 to 35% of r²SCAN's mean gap), two each way, so a search can miss a lower form. In cells four times as large, relaxed again in r²SCAN at the lower cutoff and with no new search, 55 formation energies moved by 0.13 eV, and 39 levels by 0.12 (root mean squares; both about 9% of that gap). Those of charged added O, of two holes and of two trapped electrons moved by up to 0.5. At the same structures, 16 r²SCAN levels differed in VASP by 0.04 eV, and 47 formation energies by 0.08 (root mean squares; 3 and 6% of that gap).", "lab_check": "No energy or level of this defect in an amorphous film was compared with a measurement, so those and their trends with composition are unchecked. In crystals, the enthalpies of making ZnF₂ and GaF₃ from their metals' oxides and F₂, with O₂ given off, were compared with measured ones, at 298 K and with r²SCAN's harmonic modes. HSE06's were 2.5% off (0.05 eV for each F; a root mean square), within our bar of 0.2 eV, r²SCAN's and DD-PBE0's 3%, and HISS's 6%. HSE06's gap of amorphous InGaZnO₄ is 21% under measured ones, and DD-PBE0's and HISS's are 8 to 9% over.", "cell": {"atoms": "In36 Ga18 Zn18 O99", "side_Å": 13.11, "film's_density_g/cm³": 6.1}, "site": "cell 7, site 90, an O that was chosen at random, apart from its cell's others", "cell's_gap_eV": {"r²SCAN": 1.35, "HSE06": 2.47, "DD-PBE0": 3.33, "HISS": 3.39, "HSE06, relaxed": 2.51}, "calculated_static_permittivity_in_the_correction": 13.8, "charges": [{"charge": "−1", "starting_structures": "54", "it_is": "a fluoride ion", "its_anions": [{"atom": "F", "its_metals_(and_how_many_O_each_has)": "In at 2.14 Å (5 O), In at 2.19 Å (5 O)", "Bader_charge_e": -0.8}], "from_the_chosen_site_Å": 5.58, "film's_change": {"furthest_move": "O by 2.17 Å", "move_over_0.5_Å": "3 O, 2 Zn and 1 Ga", "bonds_broken": "3 In–O, 1 Ga–O and 2 Zn–O", "bonds_made": "2 In–O, 1 Ga–O and 3 Zn–O"}, "atoms_within_3.5_Å_xyz": "F 0.00 0.00 0.00; In 0.09 -2.13 0.18; In 0.46 1.58 -1.45; O 0.54 2.61 0.62; O -1.57 1.88 -1.44; O -1.88 -2.01 0.89; O 1.07 -0.24 -2.72; O 1.93 -2.20 -0.79; O 0.97 -1.93 2.13; Zn -2.72 1.39 0.20; In -0.38 1.95 2.39; O -1.30 -2.29 -1.69; O 2.44 2.02 -1.12; Ga -2.81 -1.76 -0.67; Zn -0.64 -1.24 -3.13", "its_own_atoms'_wavenumbers_cm⁻¹": [414, 204, 149], "of_which_the_images'_correction_in_r²SCAN_eV": 0.08, "to_add_for_a_free_energy_eV": {"against": "1 bar of F₂"}}], "notes": ["At charge −1, relaxing in HSE06 led to another structure, with a move of 0.9 Å, so that has no value."], "note_on_the_runs": "A run of rough relaxations has up to four, with the time of all and the steps of the longest.", "run_times": ["rough r²SCAN relaxations of a search, in our DFT code, 16 runs (171 to 172 atoms): 148 to 1,104 s each on 4 vCPUs (AMD EPYC, Intel Xeon).", "relaxations with a learned potential, and not DFT (172 atoms): 9 s on one shared H100.", "r²SCAN relaxation and single point, in our DFT code, 2 runs (171 to 172 atoms): 205 to 751 s each on 8 vCPUs (AMD EPYC, Intel Xeon).", "single points in HSE06, DD-PBE0, HISS, with the search for lower states, in our DFT code (172 atoms): 43 s on one H100.", "HSE06 relaxation and single point, in our DFT code (172 atoms): 36 s on one H100.", "r²SCAN force constants by finite differences, in our DFT code, 2 runs (171 to 172 atoms): 239 to 424 s each on 8 vCPUs (AMD EPYC, Intel Xeon).", "the molecule F₂ in each method, with its modes, in our DFT code (2 atoms): 270 s on 8 vCPUs (AMD EPYC).", "rough r²SCAN relaxations of a search, in our DFT code (171 atoms): 77 s on 8 vCPUs (AMD EPYC).", "r²SCAN relaxation and single point, in our DFT code (171 atoms): 12 s on one H200.", "single points in HSE06, DD-PBE0, HISS, with the search for lower states, in our DFT code (171 atoms): 38 s on one H200.", "HSE06 relaxation and single point, in our DFT code (171 atoms): 22 s on one H200.", "single points in r²SCAN, HSE06, DD-PBE0, HISS, with the search for lower states, in our DFT code (171 atoms): 121 s on one H200.", "single points in HSE06, with the search for lower states, in our DFT code (171 atoms): 41 s on one H200."]}